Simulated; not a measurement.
{"formula": "Ca2Cu2US5", "space_group": "C2/m", "property": "band gap", "method": {"name": "HSE06, without phonons or spin–orbit coupling", "program": "dft", "known_error": "We have no test on such magnets, and in our tests on four magnetic dioxides of actinides HSE06 missed the measured gap by 0.3 eV on average."}, "notes": ["The least direct gap is taken within one spin.", "HSE06 with spin–orbit coupling isn't set up here for magnets.", "Spin–orbit coupling, which is left out, splits a partly filled f shell, and may change this gap markedly.", "Coordinates of k are in the reciprocal axes of the conventional cell.", "The remaining notes are on the crystal's structure and ground state.", "A partly filled 5f shell has several states in r²SCAN, and a calculation can end in one that is up to 0.1 eV per atom above the lowest, with another gap and another ranking of the magnetic orders.", "The ground state's moments on uranium are the spins alone, without the orbital moments that spin–orbit coupling brings. The real moments on uranium, and their order, may be quite different, or they may vanish.", "r²SCAN puts the filled 5f levels of uranium too high and the empty ones too low, so the real gap may be much wider than r²SCAN's.", "The ground state's two gaps alone don't show whether spin–orbit coupling has inverted the bands.", "r²SCAN can choose the wrong magnetic order, or give one to a crystal that really has none."], "caution": "The crystal's structure or ground state is in some doubt; see the notes after the results.", "structure": {"cell": {"a": 12.501, "b": 3.86, "c": 9.376, "beta": 114.19}, "sites": [["Ca", "4i", 0.16, 0, 0.6933], ["Cu", "4i", 0.4333, 0, 0.6972], ["U", "2a", 0, 0, 0], ["S", "2d", 0, 0.5, 0.5], ["S", "4i", 0.1668, 0, 0.2956], ["S", "4i", 0.3857, 0, 0.0898]], "relaxed_in": "r²SCAN", "starting_structure": "a calculated one, made by putting other elements into a structure from the Materials Project or the Crystallography Open Database and relaxing it with the learned potential PET-OMat"}, "values": {"band_gap_eV": 1.64, "gap_type": "between opposite spins", "valence_top_at": "Γ", "conduction_bottom_at": "zone-boundary point k = (1, 0, 0)", "least_direct_gap_eV": 1.82, "least_direct_gap_at": "zone-boundary point k = (1, 0, 0)", "band_gap_with_spin_orbit_eV": null}, "ground_state": {"method": "r²SCAN", "program": "dft", "energy_above_hull_meV_per_atom": 26, "band_gap_eV": 0.68, "band_gap_with_spin_orbit_eV": 0.24, "magnetic_order": "ferromagnetic", "kind_of_order_is_decided_in_this_method": false}, "notes_on_the_results": {"notes": ["The valence top is in the minority spin, and the conduction bottom in the other.", "The remaining notes are on the crystal's structure and ground state.", "The magnetic order is undecided, since the lowest states are too close to rank with confidence.", "The gap depends on the order: in r²SCAN and on the same k-points, another state, with opposed spins and no net moment, has a gap that is 0.09 eV wider."]}, "run_times": {"this_property": ["HSE06 single point with band energies, 2 runs (10 atoms, 36 k-points, bands at 6 k-points, spin-polarised): 6.8 to 9.9 min each on 16 vCPUs.", "PBEsol+U single point, 2 runs (10 atoms, 16 k-points, spin-polarised): 15 to 60 s each on 4 vCPUs (Intel Xeon).", "PBEsol+U search for the lowest filling of the orbitals (10 atoms, 16 k-points, spin-polarised, light settings): 3.8 min on 4 vCPUs (Intel Xeon).", "Together these used 4.8 vCPU-hours."]}}